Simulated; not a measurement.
{"series": "Co (in place of Al) paired with another guest in Al", "what_changes": "the other guest", "about": "These values are gathered from the members' own records, and the series may have further members that aren't given here. A pair of members is compared in the methods that have both. The methods disagree on it if two put it in opposite orders, each by more than any stated margin, and it's otherwise too close to tell if one is within that margin. Signs are counted likewise. A percentage is null where the mean size is within the margin. Agreement between methods doesn't show that they're right.", "quantities": [{"quantity": "the greatest binding energy among the forms calculated, positive where the two attract, in eV", "methods_and_checks": ["Plane-wave PAW DFT in VASP 6.6.1, at 0 K and with no zero-point energy, in one periodic supercell of the ideal crystal. The learned potential PET-MAD proposed starts, and r²SCAN relaxed them. PBEsol and RPBE are single points on those structures, scaled to each one's own volume, and might themselves prefer others. r²SCAN is corrected to a denser k-mesh, on which the other two ran self-consistently. All three share r²SCAN's correction for elastic images. Against five measured pairs of substitutional metals in Cu and Ag, r²SCAN's mean error is 0.03 eV (29%), and it missed our mark on their differences, so close members may be out of order. It binds six measured pairs with interstitial guests in Nb and Ta 8 to 80% too weakly, which met our mark for two interstitials, and missed it for an interstitial with a substitutional guest. Compounds haven't been checked. In three tests in Al and Cu, a larger cell moved r²SCAN's values by 0.001 to 0.08 eV (2 to 60%)."], "members": [{"member": "N (between the sites)", "note": "r²SCAN's are 4.30 Å apart. Its own record lists doubts.", "r²SCAN": 0.022, "PBEsol": 0.023, "RPBE": 0.008}, {"member": "O (between the sites)", "note": "r²SCAN's are 3.37 Å apart. Its own record lists doubts.", "r²SCAN": 0.037, "PBEsol": 0.027, "RPBE": 0.01}], "agreement": {"margin": 0.02, "all methods": {"on_each_member's_sign": {"agree": 0, "disagree": 0, "too_close_to_tell": 2}, "on_each_pair's_order": {"agree": 0, "disagree": 0, "too_close_to_tell": 1}}, "PBEsol against r²SCAN": {"on_each_member's_sign": {"agree": 2, "disagree": 0}, "on_each_pair's_order": {"agree": 0, "disagree": 0, "too_close_to_tell": 1}, "mean_difference": -0.0045, "mean_absolute_difference_as_percent_of_the_mean_size": 18.6, "mean_absolute_difference_in_changes_between_members_as_percent_of_their_mean_size": null}, "RPBE against r²SCAN": {"on_each_member's_sign": {"agree": 0, "disagree": 0, "too_close_to_tell": 2}, "on_each_pair's_order": {"agree": 0, "disagree": 0, "too_close_to_tell": 1}, "mean_difference": -0.0205, "mean_absolute_difference_as_percent_of_the_mean_size": 69.5, "mean_absolute_difference_in_changes_between_members_as_percent_of_their_mean_size": null}}}, {"quantity": "the binding energy of the closest form calculated (r²SCAN's lowest of any within 0.15 Å of the least distance), positive where the two attract, in eV", "methods_and_checks": ["Plane-wave PAW DFT in VASP 6.6.1, at 0 K and with no zero-point energy, in one periodic supercell of the ideal crystal. The learned potential PET-MAD proposed starts, and r²SCAN relaxed them. PBEsol and RPBE are single points on those structures, scaled to each one's own volume, and might themselves prefer others. r²SCAN is corrected to a denser k-mesh, on which the other two ran self-consistently. All three share r²SCAN's correction for elastic images. Against five measured pairs of substitutional metals in Cu and Ag, r²SCAN's mean error is 0.03 eV (29%), and it missed our mark on their differences, so close members may be out of order. It binds six measured pairs with interstitial guests in Nb and Ta 8 to 80% too weakly, which met our mark for two interstitials, and missed it for an interstitial with a substitutional guest. Compounds haven't been checked. In three tests in Al and Cu, a larger cell moved r²SCAN's values by 0.001 to 0.08 eV (2 to 60%)."], "members": [{"member": "N (between the sites)", "note": "r²SCAN's are 1.96 Å apart. Its own record lists doubts.", "r²SCAN": -0.517, "PBEsol": -0.46, "RPBE": -0.512}, {"member": "O (between the sites)", "note": "r²SCAN's are 2.10 Å apart. Its own record lists doubts.", "r²SCAN": -0.332, "PBEsol": -0.385, "RPBE": -0.376}], "agreement": {"margin": 0.02, "all methods": {"on_each_member's_sign": {"agree": 2, "disagree": 0}, "on_each_pair's_order": {"agree": 1, "disagree": 0}}, "PBEsol against r²SCAN": {"on_each_member's_sign": {"agree": 2, "disagree": 0}, "on_each_pair's_order": {"agree": 1, "disagree": 0}, "mean_difference": 0.002, "mean_absolute_difference_as_percent_of_the_mean_size": 13.0, "mean_absolute_difference_in_changes_between_members_as_percent_of_their_mean_size": 59.5}, "RPBE against r²SCAN": {"on_each_member's_sign": {"agree": 2, "disagree": 0}, "on_each_pair's_order": {"agree": 1, "disagree": 0}, "mean_difference": -0.0195, "mean_absolute_difference_as_percent_of_the_mean_size": 5.8, "mean_absolute_difference_in_changes_between_members_as_percent_of_their_mean_size": 26.5}}}]}